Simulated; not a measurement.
{"series": "Interstitial N at the perfect 60° dislocation (glide set) in diamond-cubic elements", "what_changes": "the host", "about": "These values are gathered from the members' own records, and the series may have further members that aren't given here. A pair of members is compared in the methods that have both. The methods disagree on it if two put it in opposite orders, each by more than any stated margin, and it's otherwise too close to tell if one is within that margin. Signs are counted likewise. A percentage is null where the mean size is within the margin. Agreement between methods doesn't show that they're right.", "quantities": [{"quantity": "the binding energy at the best place found, with the Fermi level at mid-gap unless a note says otherwise, in eV (positive for attraction)", "methods_and_checks": ["Plane-wave PAW DFT, on periodic arrays of dislocations 1 to 4 nm apart. r²SCAN relaxed the structures, and the other methods are single points. This kind of calculation missed its small check against measurements. In Si, r²SCAN binds neutral O 44% and neutral B 90% more strongly than measured, and neutral Au 53% more weakly, though measurements average over sites. A weaker check of sites, mostly against images of nitride alloys, passed with 9 of 10: in eight cases in GaN, AlN and diamond (four from one experiment) r²SCAN puts the solute on the observed side of the core, as its size alone would, and in GaN it picks the dislocation that gathers more Al, but not the one that gathers more Mg. Binding energies in other hosts, and the charge levels, are unchecked."], "members": [{"member": "diamond", "note": "Its charge is −1 at the core and 0 in the perfect crystal.", "r²SCAN": 7.16, "HSE06": 7.02, "dielectric-dependent r²SCAN hybrid": 7.11}, {"member": "Si", "note": "In r²SCAN the clean cell would itself take up charge at that Fermi level, so the neutral line isn't the true reference there.", "r²SCAN": 1.94, "HSE06": 1.9, "dielectric-dependent r²SCAN hybrid": 1.99}], "agreement": {"margin": 0.03, "all methods": {"on_each_member's_sign": {"agree": 2, "disagree": 0}, "on_each_pair's_order": {"agree": 1, "disagree": 0}}, "HSE06 against r²SCAN": {"on_each_member's_sign": {"agree": 2, "disagree": 0}, "on_each_pair's_order": {"agree": 1, "disagree": 0}, "mean_difference": -0.09, "mean_absolute_difference_as_percent_of_the_mean_size": 2.0, "mean_absolute_difference_in_changes_between_members_as_percent_of_their_mean_size": 1.9}, "dielectric-dependent r²SCAN hybrid against r²SCAN": {"on_each_member's_sign": {"agree": 2, "disagree": 0}, "on_each_pair's_order": {"agree": 1, "disagree": 0}, "mean_difference": 0.0, "mean_absolute_difference_as_percent_of_the_mean_size": 1.1, "mean_absolute_difference_in_changes_between_members_as_percent_of_their_mean_size": 1.9}}}]}